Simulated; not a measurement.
{"material": "Rh(111) on YVO₄(110) (zircon structure)", "family": "metal films on oxides and halides", "design": {"metal": "Rh(111)", "substrate": "YVO4(110)"}, "interface": "Rh(111) on YVO₄(110) (zircon structure)", "metal_structure": "fcc", "model": "A clean film on a clean face, at 0 K. It is strained to a common cell with at least six of its atoms to a layer, and never to a smaller one or a multiple of that, even where the two lattices match, so it usually meets the face at many different sites. The work of adhesion is the work to part them, or twice the metal's surface energy if that is less. The contact angle follows from it by the Young–Dupré equation.", "method": "r²SCAN+rVV10 with PAW at 450 eV, in the DFT code. The learned potential PET-MAD searched for the face's reconstruction and the film's placing, and DFT relaxed the lowest that it found, with the ceramic's lower half held and the film's outer layers rigid. There is no dipole correction. Each material's crystal and surface energy, and an insulator's band edges, were calculated once beforehand, and aren't among this design's timed runs.", "check_against_measurements": {"summary": "The work of adhesion was compared with published wetting, mostly read at second hand (Harding 1970, Ogino 1973, Li 1992, Gladkikh 2015, and others). Nearly all is of liquid drops, whose works were divided by 0.78, the median ratio of the liquids' measured tensions to the calculated surface energies. On 46 pairs, changes were 0.73 J/m² off, against 0.84 for predicting none, but changes of substrate alone were no better than predicting none, and Fe, Co and Ni on silica came out about 1 J/m² too low. So the least change is supported only for a change of metal. A single contact angle, fitted to all pairs, does better, at 0.60. Pairs that reacted in the laboratory were left out, though some are allowed here, such as Ti on MgO. The angle was not scored, and the height and the barrier are unchecked. Three pairs that were found later, on Y₂O₃ and BaTiO₃, were missed by 0.4 to 0.6 J/m², and leave those figures nearly as they are. Only 16 of the listed crystals were compared, so the rest are unchecked, as are films of Sb, Bi and compounds.", "properties": {"work of adhesion": {"bar": "missed, with an error in a change of 0.73 J/m² where at most 0.45 was allowed, and 73% of signs right where 80% were needed", "least_change_taken_as_resolved": "0.8 J/m²"}}, "failed": {"a work of adhesion's change between two substrates": "an error in a change of 0.68 J/m², against a bar of 0.45 and 0.60 for predicting no change"}}, "warnings": ["A barrier below about 1 eV may be no barrier at all, since r²SCAN's Fermi level stops near its own conduction edge, which lies up to 0.8 eV below HSE06's.", "There is no Hubbard U, and no spin unless the metal is a magnet, so electrons that pass to the oxide's cations are poorly described."], "work_of_adhesion_J_per_m2": 1.04, "work_to_part_J_per_m2": 1.04, "work_to_part_before_sides_relax_J_per_m2": 1.45, "work_to_part_by_PET_MAD_J_per_m2": 0.63, "given_back_as_sides_relax_J_per_m2": {"film": 0.1, "ceramic": 0.32}, "contact_angle_degrees": 128, "metal_surface_energy_J_per_m2": 2.67, "ceramic_surface_energy_mean_of_both_faces_J_per_m2": 1.07, "first_layer_above_highest_ceramic_atom_angstrom": 1.8, "first_layer_to_nearest_ceramic_atom": {"Rh–O": {"least_angstrom": 2.03, "mean_angstrom": 2.61, "film_atoms": 16, "film_atoms_near_the_least": 7, "near_means_within_angstrom": 0.35}, "Rh–Y": {"least_angstrom": 2.95, "mean_angstrom": 3.61, "film_atoms": 16, "film_atoms_near_the_least": 4, "near_means_within_angstrom": 0.35}, "Rh–V": {"least_angstrom": 2.65, "mean_angstrom": 3.48, "film_atoms": 16, "film_atoms_near_the_least": 3, "near_means_within_angstrom": 0.35}}, "in_the_top_angstrom_of_a_cell_of_the_bare_face": "2 O and 1 V", "area_angstrom2": 94.5, "film_principal_strains": [0.0139, -0.0623], "angle_as_laid_between_film_shortest_in_plane_bond_and_face_shortest_repeat_degrees": 29.9, "k_mesh": [3, 3, 1], "electron_barrier_with_HSE06_edges_eV": 0.67, "ceramic_HSE06_gap_on_its_mesh_eV": 4.5, "barrier_range_over_the_middle_atoms_eV": 0.33, "barrier_definition": "The bulk's HSE06 conduction edge, lined up on the electrostatic potential at the slab's middle atoms, less the slab's r²SCAN+rVV10 Fermi level. The range is the span of those atoms' line-ups. That span is between single sites of a thin, relaxed slab, and isn't the mean's error. In 173 test designs the innermost atoms alone moved the mean by at most about 0.25 eV.", "bulk_HSE06_and_r2SCAN_edges_seconds_on_16_CPUs": 278, "crystals": ["YVO₄ is indexed in I41/amd, with a = 7.105 Å, c = 6.272 Å, as DFT relaxed it. It started from the Crystallography Open Database's entry 9009764, which PET-MAD relaxed first."], "structure_relaxed_by_PET_MAD": {"cell_angstrom": [[-8.523, 5.32, 0.0], [-0.72, -10.641, 0.0], [0.0, 0.0, 29.016]], "elements": ["O", "O", "O", "O", "O", "O", "Y", "Y", "Y", "V", "V", "V", "O", "O", "O", "O", "O", "O", "O", "O", "O", "O", "O", "O", "Y", "Y", "Y", "V", "V", "V", "O", "O", "O", "O", "O", "O", "O", "O", "O", "O", "O", "O", "Y", "Y", "Y", "V", "V", "V", "O", "O", "O", "O", "O", "O", "O", "O", "O", "O", "O", "O", "Y", "Y", "Y", "V", "V", "V", "O", "O", "O", "O", "O", "O", "Rh", "Rh", "Rh", "Rh", "Rh", "Rh", "Rh", "Rh", "Rh", "Rh", "Rh", "Rh", "Rh", "Rh", "Rh", "Rh", "Rh", "Rh", "Rh", "Rh", "Rh", "Rh", "Rh", "Rh", "Rh", "Rh", "Rh", "Rh", "Rh", "Rh", "Rh", "Rh", "Rh", "Rh", "Rh", "Rh", "Rh", "Rh", "Rh", "Rh", "Rh", "Rh", "Rh", "Rh", "Rh", "Rh", "Rh", "Rh", "Rh", "Rh", "Rh", "Rh", "Rh", "Rh", "Rh", "Rh", "Rh", "Rh", "Rh", "Rh", "Rh", "Rh", "Rh", "Rh"], "positions_angstrom": [[-0.342, -3.868, 5.5], [-2.943, 1.452, 5.5], [-6.264, -3.868, 5.5], [-2.982, -1.449, 5.501], [-6.303, -6.769, 5.501], [-8.904, -1.449, 5.501], [-4.623, -2.659, 6.578], [-7.224, 2.661, 6.578], [-2.022, -7.98, 6.578], [-0.363, -5.318, 6.372], [-2.964, 0.002, 6.372], [-6.285, -5.318, 6.372], [-7.462, 0.364, 7.326], [-1.539, 0.364, 7.326], [-4.86, -4.957, 7.326], [-4.39, -0.36, 7.323], [-7.712, -5.681, 7.323], [-1.789, -5.681, 7.323], [-3.048, -3.08, 8.087], [-5.649, 2.24, 8.087], [-8.97, -3.08, 8.087], [-0.278, -2.238, 8.085], [-3.599, -7.559, 8.085], [-6.2, -2.238, 8.085], [-3.323, -5.32, 8.95], [-5.924, 0.0, 8.95], [-0.002, 0.0, 8.95], [-1.662, -2.66, 9.0], [-4.263, 2.66, 9.0], [-7.584, -2.66, 9.0], [-1.451, -4.076, 9.915], [-4.052, 1.245, 9.915], [-7.373, -4.076, 9.915], [-1.87, -1.245, 9.915], [-5.191, -6.565, 9.915], [-7.792, -1.245, 9.915], [-4.817, -1.253, 10.608], [-7.42, 4.077, 10.614], [-2.253, -6.559, 10.578], [-7.011, 1.254, 10.611], [-1.828, -9.397, 10.596], [-4.384, -4.093, 10.619], [-0.373, -5.312, 11.494], [-2.976, 0.002, 11.522], [-6.265, -5.331, 11.523], [-4.601, -2.671, 11.519], [-7.212, 2.666, 11.533], [-2.054, -7.974, 11.49], [-3.245, -2.213, 12.466], [-5.826, 3.117, 12.446], [-0.675, -7.506, 12.39], [-8.597, 2.228, 12.446], [-3.44, -8.428, 12.4], [-5.985, -3.134, 12.411], [-1.432, -0.368, 13.237], [-4.694, -5.732, 13.298], [-7.305, -0.424, 13.136], [-1.932, -4.884, 13.188], [-4.523, 0.382, 13.281], [-7.874, -4.89, 13.163], [-1.649, -2.632, 13.972], [-4.259, 2.633, 13.98], [-7.602, -2.65, 13.87], [-3.252, -5.376, 14.182], [-5.966, -0.024, 14.148], [-0.018, 0.071, 14.132], [-8.32, 3.81, 14.875], [-2.995, -6.978, 14.822], [-5.856, -1.622, 14.914], [-3.388, -3.81, 15.047], [-6.246, 1.571, 14.817], [-0.87, -8.957, 14.842], [-9.486, -11.178, 16.92], [-8.984, -3.242, 16.817], [-7.346, -12.5, 16.826], [-9.147, -5.931, 16.714], [-6.827, -4.541, 16.925], [-13.754, -8.552, 16.973], [-9.326, -8.555, 17.017], [-6.978, -7.157, 17.044], [-13.246, -0.553, 16.997], [-11.628, -9.871, 16.776], [-7.167, -9.81, 16.707], [-13.388, -3.205, 16.987], [-11.116, -1.879, 16.837], [-13.554, -5.831, 16.985], [-11.272, -4.558, 16.972], [-11.453, -7.186, 17.005], [-11.005, -11.216, 19.065], [-10.458, -3.215, 19.104], [-8.874, -12.585, 19.025], [-10.63, -5.899, 19.143], [-8.358, -4.595, 19.07], [-6.738, -13.876, 19.093], [-10.826, -8.578, 19.152], [-8.517, -7.24, 19.168], [-6.213, -5.903, 19.174], [-13.136, -9.894, 19.169], [-8.692, -9.913, 19.121], [-6.391, -8.585, 19.155], [-12.593, -1.912, 19.157], [-6.576, -11.218, 19.115], [-12.772, -4.584, 19.161], [-12.963, -7.238, 19.171], [-11.791, -0.624, 21.328], [-11.971, -3.284, 21.328], [-9.66, -1.954, 21.328], [-12.151, -5.944, 21.328], [-9.84, -4.614, 21.328], [-7.529, -3.284, 21.328], [-12.331, -8.604, 21.328], [-10.02, -7.274, 21.328], [-7.709, -5.944, 21.328], [-5.398, -4.614, 21.328], [-10.2, -9.934, 21.328], [-7.889, -8.604, 21.328], [-5.578, -7.274, 21.328], [-8.069, -11.264, 21.328], [-5.758, -9.934, 21.328], [-5.938, -12.594, 21.328], [-9.55, -11.264, 23.516], [-9.01, -3.284, 23.516], [-7.419, -12.594, 23.516], [-9.19, -5.944, 23.516], [-6.879, -4.614, 23.516], [-13.811, -8.604, 23.516], [-9.37, -8.604, 23.516], [-7.059, -7.274, 23.516], [-13.271, -0.624, 23.516], [-11.68, -9.934, 23.516], [-7.239, -9.934, 23.516], [-13.451, -3.284, 23.516], [-11.14, -1.954, 23.516], [-13.631, -5.944, 23.516], [-11.32, -4.614, 23.516], [-11.5, -7.274, 23.516]]}, "structure_relaxed_by_DFT": {"cell_angstrom": [[-8.523, 5.32, 0.0], [-0.72, -10.641, 0.0], [0.0, 0.0, 29.016]], "elements": ["O", "O", "O", "O", "O", "O", "Y", "Y", "Y", "V", "V", "V", "O", "O", "O", "O", "O", "O", "O", "O", "O", "O", "O", "O", "Y", "Y", "Y", "V", "V", "V", "O", "O", "O", "O", "O", "O", "O", "O", "O", "O", "O", "O", "Y", "Y", "Y", "V", "V", "V", "O", "O", "O", "O", "O", "O", "O", "O", "O", "O", "O", "O", "Y", "Y", "Y", "V", "V", "V", "O", "O", "O", "O", "O", "O", "Rh", "Rh", "Rh", "Rh", "Rh", "Rh", "Rh", "Rh", "Rh", "Rh", "Rh", "Rh", "Rh", "Rh", "Rh", "Rh", "Rh", "Rh", "Rh", "Rh", "Rh", "Rh", "Rh", "Rh", "Rh", "Rh", "Rh", "Rh", "Rh", "Rh", "Rh", "Rh", "Rh", "Rh", "Rh", "Rh", "Rh", "Rh", "Rh", "Rh", "Rh", "Rh", "Rh", "Rh", "Rh", "Rh", "Rh", "Rh", "Rh", "Rh", "Rh", "Rh", "Rh", "Rh", "Rh", "Rh", "Rh", "Rh", "Rh", "Rh", "Rh", "Rh", "Rh", "Rh"], "positions_angstrom": [[-0.342, -3.868, 5.5], [-2.943, 1.452, 5.5], [-6.264, -3.868, 5.5], [-2.982, -1.449, 5.501], [-6.303, -6.769, 5.501], [-8.904, -1.449, 5.501], [-4.623, -2.659, 6.578], [-7.224, 2.661, 6.578], [-2.022, -7.98, 6.578], [-0.363, -5.318, 6.372], [-2.964, 0.002, 6.372], [-6.285, -5.318, 6.372], [-7.462, 0.364, 7.326], [-1.539, 0.364, 7.326], [-4.86, -4.957, 7.326], [-4.39, -0.36, 7.323], [-7.712, -5.681, 7.323], [-1.789, -5.681, 7.323], [-3.048, -3.08, 8.087], [-5.649, 2.24, 8.087], [-8.97, -3.08, 8.087], [-0.278, -2.238, 8.085], [-3.599, -7.559, 8.085], [-6.2, -2.238, 8.085], [-3.323, -5.32, 8.95], [-5.924, 0.0, 8.95], [-0.002, 0.0, 8.95], [-1.662, -2.66, 9.0], [-4.263, 2.66, 9.0], [-7.584, -2.66, 9.0], [-1.451, -4.076, 9.915], [-4.052, 1.245, 9.915], [-7.373, -4.076, 9.915], [-1.87, -1.245, 9.915], [-5.191, -6.565, 9.915], [-7.792, -1.245, 9.915], [-4.817, -1.255, 10.561], [-7.425, 4.075, 10.569], [-2.258, -6.562, 10.535], [-7.007, 1.254, 10.559], [-1.823, -9.396, 10.552], [-4.377, -4.093, 10.576], [-0.38, -5.308, 11.505], [-2.972, 0.003, 11.532], [-6.256, -5.329, 11.535], [-4.596, -2.669, 11.48], [-7.206, 2.663, 11.49], [-2.054, -7.975, 11.455], [-3.246, -2.217, 12.426], [-5.82, 3.106, 12.397], [-0.676, -7.51, 12.35], [-8.582, 2.224, 12.406], [-3.435, -8.421, 12.362], [-5.973, -3.123, 12.376], [-1.42, -0.384, 13.173], [-4.72, -5.731, 13.267], [-7.306, -0.44, 13.074], [-1.949, -4.864, 13.137], [-4.516, 0.397, 13.218], [-7.853, -4.879, 13.117], [-1.63, -2.633, 13.946], [-4.251, 2.644, 13.964], [-7.597, -2.652, 13.836], [-3.269, -5.371, 14.136], [-5.964, -0.014, 14.073], [-0.009, 0.07, 14.067], [-8.273, 3.813, 14.799], [-2.942, -6.984, 14.709], [-5.845, -1.616, 14.842], [-3.381, -3.767, 14.983], [-6.273, 1.565, 14.736], [-0.876, -8.952, 14.762], [-9.5, -11.178, 16.814], [-8.994, -3.245, 16.726], [-7.35, -12.494, 16.723], [-9.158, -5.928, 16.626], [-6.829, -4.542, 16.817], [-13.776, -8.562, 16.807], [-9.342, -8.546, 16.869], [-6.994, -7.172, 16.884], [-13.262, -0.56, 16.847], [-11.642, -9.871, 16.668], [-7.174, -9.804, 16.625], [-13.391, -3.208, 16.863], [-11.122, -1.883, 16.709], [-13.559, -5.843, 16.864], [-11.292, -4.558, 16.86], [-11.466, -7.185, 16.868], [-11.011, -11.215, 18.944], [-10.468, -3.228, 18.99], [-8.881, -12.565, 18.923], [-10.639, -5.902, 19.023], [-8.359, -4.595, 18.955], [-6.748, -13.885, 18.978], [-10.833, -8.576, 19.025], [-8.523, -7.243, 19.04], [-6.217, -5.907, 19.048], [-13.145, -9.903, 19.038], [-8.695, -9.904, 19.0], [-6.398, -8.574, 19.03], [-12.599, -1.91, 19.029], [-6.576, -11.217, 18.992], [-12.78, -4.581, 19.044], [-12.976, -7.244, 19.044], [-11.802, -0.634, 21.204], [-11.982, -3.294, 21.204], [-9.671, -1.964, 21.204], [-12.162, -5.954, 21.204], [-9.851, -4.624, 21.204], [-7.54, -3.294, 21.204], [-12.342, -8.614, 21.204], [-10.031, -7.284, 21.204], [-7.72, -5.954, 21.204], [-5.409, -4.624, 21.204], [-10.211, -9.944, 21.204], [-7.9, -8.614, 21.204], [-5.589, -7.284, 21.204], [-8.08, -11.274, 21.204], [-5.769, -9.944, 21.204], [-5.949, -12.604, 21.204], [-9.56, -11.274, 23.391], [-9.02, -3.294, 23.391], [-7.43, -12.604, 23.391], [-9.2, -5.954, 23.391], [-6.89, -4.624, 23.391], [-13.822, -8.614, 23.391], [-9.38, -8.614, 23.391], [-7.07, -7.284, 23.391], [-13.282, -0.634, 23.391], [-11.691, -9.944, 23.391], [-7.25, -9.944, 23.391], [-13.462, -3.294, 23.391], [-11.151, -1.964, 23.391], [-13.642, -5.954, 23.391], [-11.331, -4.624, 23.391], [-11.511, -7.284, 23.391]]}, "run_times": ["search of a film's placings with PET-MAD (136 atoms): 165 s on 16 vCPUs (AMD EPYC).", "r²SCAN+rVV10 relaxation of a slab, 5 runs (64 to 136 atoms): 34 to 663 s each on 16 vCPUs (AMD EPYC, Intel Xeon).", "r²SCAN+rVV10 levels of a slab (136 atoms): 129 s on 16 vCPUs (AMD EPYC)."]}